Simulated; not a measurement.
{"formula": "Y5Pd2In4", "space_group": "Pbam", "property": "plasma frequency and Fermi velocity", "method": {"name": "r²SCAN", "program": "The DFT code and BoltzTraP2 26.3.1", "known_error": "In our tests on 28 metals, its plasma frequencies missed the measured ones by 13% in the median and were mostly too high, most of all in the magnets Fe and FeSn, at 1.7 and 2.6 times the measured."}, "notes": ["BoltzTraP2 interpolated the bands from 3300 irreducible k-points. The sums over the Fermi surface are at 300 K, without spin–orbit coupling. The plasma frequency is Drude's, unscreened. All electrons are taken to have one mean free path λ, which isn't calculated. Correlations that make electrons heavier are left out."], "structure": {"cell": {"a": 8.063, "b": 18.204, "c": 3.655}, "sites": [["Y", "2a", 0, 0, 0], ["Y", "4g", 0.117, 0.4171, 0], ["Y", "4g", 0.241, 0.2193, 0], ["Pd", "4h", 0.0248, 0.3044, 0.5], ["In", "4h", 0.0786, 0.8497, 0.5], ["In", "4h", 0.2096, 0.5688, 0.5]], "relaxed_in": "r²SCAN", "starting_structure": "a calculated one from the Materials Project"}, "values": {"plasma_frequency_eV": 2.81, "rms_fermi_velocity_1e5_m_per_s": 3.5, "resistivity_times_mean_free_path_1e-16_ohm_m2": 24.2, "lowest_plasma_frequency_eV": 1.75, "highest_plasma_frequency_eV": 3.91, "resistivity_times_mean_free_path_along_best_axis_1e-16_ohm_m2": 14.8, "resistivity_times_mean_free_path_along_worst_axis_1e-16_ohm_m2": 47.0}, "ground_state": {"method": "r²SCAN", "program": "dft", "energy_above_hull_meV_per_atom": 0, "magnetic_order": "none"}, "notes_on_the_results": {"notes": ["The plasma frequency is 3.91 eV along c, 2.33 along a and 1.75 along b, with a root mean square of 2.81.", "The resistivity times λ is 14.8 × 10⁻¹⁶ Ω m² along c, 28.5 along a and 47.0 along b, with a harmonic mean of 24.2."]}, "run_times": {"this_property": ["r²SCAN single point with band energies, 15 runs (22 atoms, 96 k-points): from 15 s (bands at 40 k-points) to 2.3 min (bands at 825 k-points) on 16 vCPUs (AMD EPYC), summing to 20 min.", "BoltzTraP2, band interpolation and Boltzmann transport, 5 runs (22 atoms, 14 bands): from 3 s (40 irreducible k-points) to 13 s (1,224 irreducible k-points) on 4 vCPUs (AMD EPYC), summing to 27 s.", "BoltzTraP2, band interpolation and Boltzmann transport (22 atoms, 14 bands, 3,300 irreducible k-points): 44 s on 32 vCPUs (Intel Xeon).", "Together these used 5.9 vCPU-hours."]}}